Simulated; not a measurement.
{"formula": "CeSe2Br2", "space_group": "C2/m", "property": "effective masses", "method": {"name": "r²SCAN+rVV10 without spin–orbit coupling or phonons, as the bare bands' conductivity masses, averaged over each edge's carriers at 300 K", "program": "The DFT code and BoltzTraP2 26.3.1"}, "notes": ["The layers lie in the ab plane.", "A carrier's mass is the harmonic mean over directions.", "The distance to the next band is the least at one k-point, among the states within 0.1 eV of the edge.", "A density-of-states mass gives the effective density of states at 300 K, and can lie under the conductivity mass where a band isn't parabolic.", "Values are capped at 50 mₑ. A heavier mass is only rough, and the interpolation's noise can make it far too light.", "Coordinates of k are in the reciprocal axes of the conventional cell.", "The remaining notes are on the crystal's structure and ground state.", "r²SCAN leaves the 4f electron of trivalent Ce at the Fermi level, which can make an insulator a metal. A partly filled 4f shell has several states in r²SCAN, and a calculation can end in one that is up to 0.1 eV per atom above the lowest."], "caution": "Some of these results are doubtful; see the notes after them.", "structure": {"cell": {"a": 7.098, "b": 13.341, "c": 7.102, "beta": 112.45}, "sites": [["Ce", "4g", 0, 0.148, 0], ["Se", "4i", 0.1406, 0, 0.333], ["Se", "4i", 0.3317, 0, 0.1321], ["Br", "8j", 0.2716, 0.2973, 0.253]], "relaxed_in": "r²SCAN+rVV10", "starting_structure": "a calculated one from the Alexandria database"}, "values": {"electron_mass_mₑ": "over 50", "electron_masses_by_direction_mₑ": {"along b": "over 50", "at 9° from the normal to the bc plane": "over 50", "at 9° from c": "over 50"}, "electron_mass_within_layers_mₑ": "over 50", "electron_density_of_states_mass_mₑ": 28, "effective_density_of_conduction_states_at_300_K_per_cm3": 3.8e+21, "conduction_bottom_at": "near k = (0.63, 0, −0.47)", "distance_to_the_next_conduction_band_eV": 0.06, "hole_mass_mₑ": 3.1, "hole_masses_by_direction_mₑ": {"along [101]": 1.1, "along [10−1]": 15, "along b": "over 50"}, "hole_mass_within_layers_mₑ": 6.0, "hole_density_of_states_mass_mₑ": 9.0, "effective_density_of_valence_states_at_300_K_per_cm3": 6.8e+20, "valence_top_at": "near k = (0.31, 0.17, −0.29)", "distance_to_the_next_valence_band_eV": 0.31}, "ground_state": {"method": "r²SCAN+rVV10", "program": "dft", "energy_above_hull_meV_per_atom": 66, "magnetic_order": "none"}, "notes_on_the_results": {"notes": ["Electrons, whose edge lies at a point near k = (0.63, 0, −0.47): 60 mₑ along b, 110 at 9° from the normal to the bc plane and 360 at 9° from c, with a harmonic mean of 100. Within the layers the mass runs from 60 mₑ along b to 110 along a, with a harmonic mean of 78. Their density-of-states mass, with all bands and valleys, is 28.3 mₑ. At the edge's own wavevector, the next band lies 0.09 eV higher. Among the states within 0.1 eV of the edge, that vertical distance falls to about 0.06 eV.", "Holes, whose edge lies at a point near k = (0.31, 0.17, −0.29): 1.12 mₑ along [101], 15.2 along [10−1] and 170 along b, with a harmonic mean of 3.10. Within the layers the mass runs from 3.06 mₑ along a to 170 along b, with a harmonic mean of 6.01, or 5.76 with the heavier counted as 50. Their density-of-states mass, with all bands and valleys, is 9.02 mₑ. At the edge's own wavevector, the next band lies 0.50 eV lower. Among the states within 0.1 eV of the edge, that vertical distance falls to about 0.31 eV.", "HSE06 puts the conduction bottom at zone-boundary point k = (0, 1, 0.5), so the electrons' masses may differ from these.", "The gap of these bands, 0.60 eV, is well under HSE06's with spin–orbit coupling, 1.35, so their edges may be other states than the real ones, or have other shapes.", "The conduction band may be cerium's 4f, which r²SCAN misplaces.", "The remaining notes are on the crystal's structure and ground state.", "The crystal's relaxation moved far from the starting structure.", "At its size, the gap in r²SCAN+rVV10 is typically 20 to 40% too narrow, by our tests, and can be under half the real one.", "Its Ce comes out tetravalent, with no moment, which is doubtful in a compound without N, O, F or Cl: in our tests Ce was trivalent in all 30 such compounds that had a gap and a measured structure, though most of their formulas ask for that. So the real crystal, if it exists, may have moments on Ce, and then a narrower gap or none, whatever the method's usual error."], "on_the_method": {"known_error": "We have no test on bands as narrow as its electrons' and holes', whose masses depend strongly on the functional, and whose real carriers often hop as small polarons."}}, "run_times": {"this_property": ["r²SCAN+rVV10 single point with band energies, 5 runs (10 atoms, 80 k-points): from 8 s (bands at 63 k-points) to 49 s (bands at 320 k-points) on 16 vCPUs (AMD EPYC), summing to 1.7 min.", "r²SCAN+rVV10 single point with band energies (10 atoms, 80 k-points, bands at 2 k-points): 15 s on 4 vCPUs (Intel Xeon).", "BoltzTraP2, band interpolation and Boltzmann transport (10 atoms, 16 bands, 585 irreducible k-points): 10 s on 4 vCPUs (AMD EPYC).", "Together these used 28 vCPU-minutes."]}}